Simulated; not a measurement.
{"series": "SiFN(CH3)2* → SiN(CH3)2* + F*, on the clean faces of conductors", "what_changes": "the face", "about": "These values are gathered from the members' own records, and the series may have further members that aren't given here. A pair of members is compared in the methods that have both. The methods disagree on it if two put it in opposite orders, each by more than any stated margin, and it's otherwise too close to tell if one is within that margin. Signs are counted likewise. A percentage is null where the mean size is within the margin. Agreement between methods doesn't show that they're right.", "quantities": [{"quantity": "the reaction's energy, in eV", "methods_and_checks": ["Plane-wave PAW DFT. rev-vdW-DF2 made the structures and vibrations, from starts that learned potentials proposed, and r²SCAN+rVV10, optB88-vdW and RPBE are single points on those structures. optB88-vdW is close kin to rev-vdW-DF2, so their agreement shows little, and RPBE has no dispersion, so it binds large fragments too weakly. A star marks what is adsorbed. Each fragment is alone in its cell on a clean face, where a film that grows is crowded and rough. Energies are electronic, with no zero-point energy unless they say so. Against 9 binding energies of H, O and small molecules on Ru, Rh and Ir, derived from measurements, the mean absolute error was 0.33 eV (29% of the mean size) in rev-vdW-DF2, 0.49 (43%) in r²SCAN+rVV10, 0.33 (29%) in optB88-vdW and 0.29 (25%) in RPBE. In rev-vdW-DF2, all of them were too strong. RPBE's error is mostly that of NH₃ and two alkanes, which it binds too weakly or not at all. In rev-vdW-DF2, 7 differences between them of over 0.2 eV (0.61 on average) were 25% off, and 100% had the right sign. So rev-vdW-DF2 missed our pass mark (0.2 eV and 25%, with differences under 50% off and 85% right in sign). Trends between faces are barely tested. No measured case had a halogen, a precursor or a large ligand, or was on Mo or a compound."], "members": [{"member": "C49-TiSi₂(021)", "rev-vdW-DF2": -0.07, "r²SCAN+rVV10": -0.1, "optB88-vdW": -0.03, "RPBE": -0.21}, {"member": "C54-TiSi₂(111)", "rev-vdW-DF2": 0.42, "r²SCAN+rVV10": 0.52, "optB88-vdW": 0.46, "RPBE": 0.28}, {"member": "C54-TiSi₂(131)", "rev-vdW-DF2": -0.6, "r²SCAN+rVV10": -0.48, "optB88-vdW": -0.63, "RPBE": -0.63}, {"member": "CoSi(100)", "rev-vdW-DF2": 0.64, "r²SCAN+rVV10": 0.79, "optB88-vdW": 0.6, "RPBE": 0.56}, {"member": "CoSi₂(110)", "note": "SiFN(CH3)2* moves an atom of the slab by 1.32 Å, so it doesn't simply lie on the face as that was cut.", "rev-vdW-DF2": -0.07, "r²SCAN+rVV10": -0.23, "optB88-vdW": 0.07, "RPBE": -0.62}, {"member": "CoSi₂(111)", "rev-vdW-DF2": 0.41, "r²SCAN+rVV10": 0.26, "optB88-vdW": 0.51, "RPBE": 0.01}, {"member": "CsCl-type RuSi(110)", "rev-vdW-DF2": 0.76, "r²SCAN+rVV10": 0.78, "optB88-vdW": 0.7, "RPBE": 0.38}, {"member": "HfSi(210)", "rev-vdW-DF2": -0.14, "r²SCAN+rVV10": -0.03, "optB88-vdW": -0.18, "RPBE": -0.12}, {"member": "IrSi(011)", "rev-vdW-DF2": 0.44, "r²SCAN+rVV10": 0.54, "optB88-vdW": 0.43, "RPBE": 0.45}, {"member": "MnP-type RhSi(011)", "rev-vdW-DF2": 0.4, "r²SCAN+rVV10": 0.52, "optB88-vdW": 0.36, "RPBE": 0.39}, {"member": "Mo₃Si(110)", "rev-vdW-DF2": 0.38, "r²SCAN+rVV10": 0.46, "optB88-vdW": 0.46, "RPBE": 0.33}, {"member": "Mo₅Si₃(110)", "rev-vdW-DF2": 0.23, "r²SCAN+rVV10": 0.21, "optB88-vdW": 0.26, "RPBE": 0.11}, {"member": "NbSi₂(10-12)", "rev-vdW-DF2": 0.1, "r²SCAN+rVV10": 0.08, "optB88-vdW": 0.1, "RPBE": -0.2}, {"member": "NiSi(010)", "rev-vdW-DF2": 0.11, "r²SCAN+rVV10": 0.08, "optB88-vdW": 0.13, "RPBE": 0.17}, {"member": "NiSi(111)", "note": "SiFN(CH3)2* moves an atom of the slab by 0.8 Å, so it doesn't simply lie on the face as that was cut.", "rev-vdW-DF2": -0.26, "r²SCAN+rVV10": -0.38, "optB88-vdW": -0.16, "RPBE": -0.37}, {"member": "NiSi₂(111)", "rev-vdW-DF2": -0.15, "r²SCAN+rVV10": -0.12, "optB88-vdW": -0.16, "RPBE": -0.18}, {"member": "PtSi(011)", "rev-vdW-DF2": -0.14, "r²SCAN+rVV10": -0.2, "optB88-vdW": -0.15, "RPBE": -0.29}, {"member": "TaSi₂(10-12)", "rev-vdW-DF2": 0.25, "r²SCAN+rVV10": 0.3, "optB88-vdW": 0.22, "RPBE": -0.07}, {"member": "Ti₅Si₃(0001)", "note": "SiFN(CH3)2* has no spin in r²SCAN+rVV10, which would make the slab a stronger magnet. Its energy includes rev-vdW-DF2's change with spin less the clean slab's, of -0.01 eV. SiFN(CH3)2* had the program's warning on its electronic state: unconfirmed state. SiN(CH3)2* has no spin in r²SCAN+rVV10, which would make the slab a stronger magnet. Its energy includes rev-vdW-DF2's change with spin less the clean slab's, of -0.01 eV. SiN(CH3)2* had the program's warning on its electronic state: unconfirmed state. F* has no spin in r²SCAN+rVV10, which would make the slab a stronger magnet. Its energy includes rev-vdW-DF2's change with spin less the clean slab's, of -0.04 eV. F* had the program's warning on its electronic state: changed order, unconfirmed state.", "rev-vdW-DF2": -0.72, "r²SCAN+rVV10": -0.72, "optB88-vdW": -0.68, "RPBE": -0.54}, {"member": "ZrSi₂(021)", "rev-vdW-DF2": -0.33, "r²SCAN+rVV10": -0.33, "optB88-vdW": -0.25, "RPBE": -0.4}, {"member": "hexagonal MoSi₂(10-11)", "rev-vdW-DF2": 0.16, "r²SCAN+rVV10": 0.15, "optB88-vdW": 0.13, "RPBE": -0.15}, {"member": "tetragonal MoSi₂(110)", "rev-vdW-DF2": 0.54, "r²SCAN+rVV10": 0.68, "optB88-vdW": 0.52, "RPBE": 0.62}, {"member": "tetragonal MoSi₂(112)", "note": "SiFN(CH3)2* moves an atom of the slab by 1.57 Å, so it doesn't simply lie on the face as that was cut.", "rev-vdW-DF2": -0.03, "r²SCAN+rVV10": 0.1, "optB88-vdW": 0.02, "RPBE": -0.14}, {"member": "tetragonal WSi₂(112)", "rev-vdW-DF2": -0.18, "r²SCAN+rVV10": -0.12, "optB88-vdW": -0.17, "RPBE": -0.25}, {"member": "δ-Ni₂Si(100)", "rev-vdW-DF2": 0.87, "r²SCAN+rVV10": 0.98, "optB88-vdW": 0.84, "RPBE": 0.69}]}, {"quantity": "the barrier, as the rise from the reactants to the highest of them, the top and the products, in eV"}]}